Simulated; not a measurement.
{"formula": "Li3P", "space_group": "P6_3/mmc", "property": "self-trapping of a carrier as a small polaron", "of": {"carrier": "electron"}, "method": {"name": "r²SCAN supercell at one k-point, searched from several distortions in PBEsol, with the carrier's self-interaction avoided by taking its energy from an orbital of the distorted, neutral cell and its forces from a run with a twentieth of it", "program": "VASP 6.6.1, with our DFT code for the permittivities", "known_error": "In 34 cases in oxides and halides, of which only three were free holes, it agreed with measurement on whether a carrier traps itself."}, "notes": ["A starting distortion around a single atom was calculated for Li, and for no other element."], "caution": "The crystal's structure or ground state is in some doubt; see the notes after the results.", "values": {"trapping_energy_eV": 0.0}, "structure": {"cell": {"a": 4.229, "c": 7.557}, "sites": [["Li", "2b", 0, 0, 0.25], ["Li", "4f", "1/3", "2/3", 0.5843], ["P", "2c", "1/3", "2/3", 0.25]], "relaxed_in": "r²SCAN", "starting_structure": "a measured one from the Crystallography Open Database"}, "ground_state": {"method": "r²SCAN", "program": "our DFT code", "energy_above_hull_meV_per_atom": 0, "magnetic_order": "none"}, "notes_on_the_results": {"notes": ["The supercell has 64 atoms, and its images lie 10.5 Å apart. In that cell, at one mean-value k-point, away from Γ, VASP relaxed three starting distortions with PBEsol, in which none bound the electron, and then the likeliest of them with r²SCAN. In r²SCAN, at that k-point, the undistorted cell's lowest empty orbital is 85% on Li and 15% on P, counting only what lies within spheres about the atoms, which would miss much of it if it is s-like.", "No self-trapped electron was found. From the likeliest starting structure it spread too far to count as localised in both functionals, even when the forces that it exerts on the atoms were artificially increased. So the trapping energy is given as 0. A large polaron, wider than the cell, isn't ruled out.", "The remaining notes are on the crystal's structure and ground state.", "Learned potentials relaxed some other structures of this formula and put them higher, and DFT didn't calculate them, so one may still be lower.", "At its size, the gap in r²SCAN is typically 20 to 40% too narrow, by our tests, and can be under half the real one."]}, "run_times": {"this_property": ["Our DFT code, r²SCAN single point (8 atoms, 108 k-points): 4 s on 4 vCPUs (Intel Xeon).", "Our DFT code, r²SCAN DFPT Γ-point phonons, permittivity and Born charges with their ground state (8 atoms, 196 k-points, further k-points of its own for the field's response): 17 s on 16 vCPUs (Intel Xeon)."]}}